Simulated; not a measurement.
{"formula": "BiAsSe", "space_group": "C2/m", "property": "surface energy and work function", "of": {"face": "(1 1 0)", "termination": "Se, with BiAs at 0.19 Å beneath it as cut"}, "method": {"name": "r²SCAN+rVV10 on a slab", "program": "dft", "known_error": "In our r²SCAN tests, work functions were 0.2 eV too low on average and up to 0.7 (37 faces of 16 crystals), and five elements' mean surface energies within 21% of measurement; compounds' are untested."}, "notes": ["The surface stress is rough: in our test on one face of a metal, it went from 0.8 to 1.9 N/m with the mesh and the thickness.", "Layers, chains or molecules can stay where the learned potential left them, with forces under the limit, so the outer atoms' moves are unsure.", "The cut breaks 9.8 Bi–Se (2.90 to 3.10 Å) and 2.4 As–As (2.89 Å) bonds per nm², for the two new faces together.", "The slab is bare and stoichiometric. A learned potential (PET-OMat) chose its cut and starting positions, from which r²SCAN+rVV10 relaxed it, with its middle held. A reconstruction may have been missed, and no other thickness was tried.", "The values leave out spin–orbit coupling."], "caution": "The crystal's structure or ground state is in some doubt; see the notes after the results.", "values": {"surface_energy_J_per_m2": 0.49, "work_function_eV": 4.81, "tensile_surface_stress_averaged_over_directions_N_per_m": 1.1, "outer_atoms_move_out_from_slab_middle_A": {"Se": 0.17}}, "structure": {"cell": {"a": 5.765, "b": 5.672, "c": 10.102, "beta": 90.07}, "sites": [["Bi", "4i", 0.2127, 0, 0.2922], ["As", "4i", 0.211, 0, 0.015], ["Se", "4i", 0.2599, 0, 0.6476]], "relaxed_in": "r²SCAN+rVV10", "starting_structure": "a calculated one from the Alexandria database", "slab": {"atoms": 24, "thickness_A": 16.2, "surface_cell": {"a": 4.04, "b": 10.1, "gamma": 90.0}}}, "ground_state": {"method": "r²SCAN+rVV10", "program": "dft", "energy_above_hull_meV_per_atom": 86, "magnetic_order": "none"}, "notes_on_the_results": {"notes": ["The remaining notes are on the crystal's structure and ground state.", "The ground state's bands, in r²SCAN+rVV10, touch or overlap only slightly, and that functional can close a real gap."]}, "run_times": {"this_property": ["The learned potential PET-OMat, first guess at the structure, which DFT may not use (6 atoms): 11 s on 4 vCPUs (AMD EPYC).", "The learned potential PET-OMat, screening and relaxations of candidate slabs, 3 runs (at most 128 atoms): from 34 s (1 face) to 2.3 min (14 faces) on 16 vCPUs, summing to 3.7 min.", "r²SCAN+rVV10 relaxation in a fixed cell, 3 runs (cell with vacuum): from 23 s (12 atoms, 81 k-points, 7 steps) to 1.7 min (24 atoms, 36 k-points, 7 steps) on 16 vCPUs, summing to 2.7 min.", "r²SCAN+rVV10 single point, 6 runs: from 12 s (6 atoms, 1,372 k-points) to 85 s (30 atoms, 60 k-points, cell with vacuum) on 16 vCPUs, summing to 3.5 min.", "r²SCAN+rVV10 single point with band energies, 2 runs (cell with vacuum): 23 s (12 atoms, 196 k-points, bands at 34 k-points) and 37 s (30 atoms, 60 k-points, bands at 22 k-points) on 16 vCPUs (AMD EPYC).", "Together these used 2.9 vCPU-hours.", "These runs were for 3 cuts of its faces together."]}}